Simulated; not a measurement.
{"property": "migration barrier of a dopant or an impurity", "host": "C", "host_structure": "diamond-cubic", "guest": "Ga", "defect": "interstitial Ga", "charge": 1, "unpaired_electrons": 0, "choice_of_charge": "A rough first look in r²SCAN tried the charges +3 and +1. This one was taken as the lowest of those over part of the gap. It needn't be the stable one at a given Fermi level.", "definition": "The highest point of the lowest path that was found on which the guest can travel without end in at least one direction, counted from the defect's lowest form (a form is a relaxed local minimum), at a fixed charge and spin. As for diffusion in equilibrium, the path needn't pass through that form, though a guest that starts there has to get out of it first. The guest may take a host atom's site while that atom stays beside it (within 3.3 Å for the lowest form, unless the path has a lower one, and about 4.7 Å on the way, or 0.3 Å more in the larger cell). It leaves out the energy to form the defect, and any trapping at others.", "method": "Plane-wave PAW DFT in our DFT code, on the host's r²SCAN lattice, with the supercell fixed and all atoms free. Forms were relaxed from many starts and joined by climbing-image elastic bands, in r²SCAN at 420 eV, in 128 sites with one mean-value k-point. The search then went on from its low forms and hops in 432 sites with the Γ point. In all it took 192 relaxations and 221 bands in r²SCAN. r²SCAN's barrier is from single points on the deciding structures, at 520 eV with one mean-value k-point. HSE06's adds to each of those the change from r²SCAN to HSE06 in the 128-site cell, where both relaxed the forms and the bands. HSE06 had no search of its own. The barrier has no spin polarisation. Single points at 420 eV, with the searches' k-points, then tested the lowest form and the highest saddle against r²SCAN's triplet and, if that lay under 2.5 eV above, against a start with opposite spins. Warnings about magnetism can come from those. A charged cell has a uniform background, and no correction, which would nearly cancel in a barrier. There is no zero-point, thermal, spin–orbit or added dispersion term.", "known_errors": "Against measured barriers of interstitials, r²SCAN missed 13 in covalent semiconductors, mostly silicon, by 0.11 eV on average (at worst 0.75 too low); 5 of H, Li and He in TiO₂, SnO₂ and In₂O₃ by 0.42 eV on average (at worst 1.15 too low); and 10 loosely measured ones, most in nitrides, by 0.43 eV on average (at worst 1.15 too low). HSE06 did about as well. None was of a halogen or in HfO₂, ZrO₂ or Al₂O₃, and a measured barrier can include trapping or be along a harder direction. The search can miss a lower form or path. A second one, with other random starts and twice the effort, moved 3 of 97 barriers by over 0.1 eV. VASP, on the same structures, came within 0.02 eV of 18 r²SCAN barriers of closed-shell defects in hosts with a gap, on average, and 0.11 at worst.", "migration_barrier_eV": {"r2SCAN": 3.51, "HSE06": 3.43}, "r2SCAN_barrier_is_for_travel": "along [0 1 1]", "directions": {"about": "These are r²SCAN's as relaxed, and those by extent count from form A. Directions and planes are in the conventional cell, and stand for their equivalents, which together may span more dimensions than one path does. All but the lowest had a lighter search, and so are upper bounds.", "r2SCAN_barriers_by_extent_of_travel_eV": {"along [0 1 1]": 3.48, "in all three dimensions": 3.55}, "if_it_never_rests_on_a_host_site": {"r2SCAN_barrier_eV": 1.43, "from_a_form_whose_r2SCAN_energy_is_eV": 2.04, "which_is": "Ga 0.6 Å from a site of C, with a displaced C atom 1.9 Å from it. Nearest to the guest are 6 C at 1.76 to 2.19 Å."}}, "path": {"about": "Structures and energies here are r²SCAN's as relaxed, before the final single points, and energies count from form A. A letter stands for all of a form's copies by symmetry, and a hop may be taken either way. Up to five of the lowest forms are listed, with those on the path. Other atoms than those named may lie well off their sites.", "forms": {"A": {"r2SCAN_energy_eV": 0.0, "is": "Ga on a site of C, with a displaced C atom 2.7 Å from it. Nearest to the guest are 4 C at 1.79 to 1.89 Å and 1 C at 2.13 Å."}, "B": {"r2SCAN_energy_eV": 0.54, "is": "Ga on a site of C, with a displaced C atom 2.0 Å from it. Nearest to the guest are 5 C at 1.77 to 1.97 Å."}, "C": {"r2SCAN_energy_eV": 0.73, "is": "Ga on a site of C, with a displaced C atom 1.8 Å from it. Nearest to the guest are 4 C at 1.76 to 1.79 Å and 1 C at 2.00 Å."}, "D": {"r2SCAN_energy_eV": 2.04, "is": "Ga 0.6 Å from a site of C, with a displaced C atom 1.9 Å from it. Nearest to the guest are 6 C at 1.76 to 2.19 Å."}, "E": {"r2SCAN_energy_eV": 2.15, "is": "Ga on a site of C, with a displaced C atom 2.3 Å from it. Nearest to the guest are 4 C at 1.78 to 1.81 Å."}, "F": {"r2SCAN_energy_eV": 3.12, "is": "Ga between the sites. Nearest to the guest are 8 C at 1.73 to 2.11 Å."}}, "hops": [{"hop": 1, "between": ["F", "F"], "largest_moves": "Ga by 0.4 Å", "r2SCAN_energies_along_it_eV": [3.12, 3.13, 3.13, 3.13, 3.12]}, {"hop": 2, "between": ["F", "F"], "largest_moves": "Ga by 0.9 Å", "r2SCAN_energies_along_it_eV": [3.12, 3.26, 3.48, 3.26, 3.12], "is_the_highest": true}], "a_sequence_of_hops_that_repeats": [1, 2], "at_the_highest_saddle": "Nearest to the guest are 7 C at 1.74 to 1.93 Å and 2 C at 2.16 Å.", "r2SCAN_top_of_the_lowest_path_found_that_passes_through_A_as_relaxed_eV": 3.61}, "other_spins_with_energies_over_this_lowest_form": [{"unpaired_electrons": 2, "lowest_form_eV": {"r2SCAN_in_the_smaller_cell": 0.49}, "top_of_its_path_eV": {"r2SCAN_in_the_smaller_cell": 3.68}}], "r2SCAN_as_relaxed_by_sites_in_the_supercell_eV": {"128": 3.48, "432": 3.48, "128, for the larger cell's form and saddle": 3.54}, "structures": {"about": "The cells are the host's r²SCAN ones. The atoms are those within 4.5 Å of the guest, in Å from it, as r²SCAN relaxed them. The saddle needn't lie beside the lowest form.", "space_group": "Fd-3m (227)", "conventional_cell_ang": [[3.56, 0.0, 0.0], [0.0, 3.56, 0.0], [0.0, 0.0, 3.56]], "supercell_ang": [[0.0, 10.68, 10.68], [10.68, 0.0, 10.68], [10.68, 10.68, 0.0]], "lowest_form": ["Ga 0.00 0.00 0.00", "C 1.01 -1.13 0.95", "C 1.01 0.95 -1.13", "C -1.06 -1.06 -1.06", "C -1.31 0.96 0.96", "C 0.46 1.47 1.47", "C 1.89 -0.20 1.74", "C 1.89 1.74 -0.20", "C -0.02 -1.92 1.73", "C -0.02 1.73 -1.92", "C 1.78 -1.91 -0.07", "C 1.78 -0.07 -1.91", "C -1.95 -0.13 1.75", "C -1.95 1.75 -0.13", "C -0.06 -1.87 -1.87", "C -1.86 -1.90 -0.10", "C -1.86 -0.10 -1.90", "C -0.74 1.84 1.84", "C 1.01 2.58 0.69", "C 1.01 0.69 2.58", "C -0.94 -0.99 2.58", "C -0.94 2.58 -0.99", "C 2.70 0.78 0.78", "C 2.65 -0.98 -0.98", "C -0.93 -2.77 0.80", "C -0.93 0.80 -2.77", "C -2.77 -1.00 0.80", "C -2.77 0.80 -1.00", "C 0.85 -2.76 -0.97", "C 0.85 -0.97 -2.76", "C -0.04 -0.09 3.45", "C -0.04 3.45 -0.09", "C 3.56 -0.10 -0.10", "C -3.64 -0.09 -0.09", "C -0.04 -3.65 -0.09", "C -0.04 -0.09 -3.65", "C 2.72 -1.03 2.62", "C 2.72 2.62 -1.03", "C 0.85 -2.80 2.61", "C 0.85 2.61 -2.80", "C -2.81 0.79 2.64", "C -2.81 2.64 0.79", "C 2.66 -2.80 0.80", "C 2.66 0.80 -2.80", "C -1.14 2.73 2.73", "C -0.94 -2.77 -2.77", "C -2.74 -2.78 -0.98", "C -2.74 -0.98 -2.78", "C 1.78 1.68 3.47", "C 1.78 3.47 1.68", "C 3.55 1.68 1.68", "C 1.76 3.48 -1.89", "C 1.76 -1.89 3.48", "C -1.83 -1.87 3.47", "C -1.83 3.47 -1.87", "C 3.56 -1.90 1.70", "C 3.56 1.70 -1.90", "C -3.66 1.70 1.70", "C -1.94 1.69 3.55", "C -1.94 3.55 1.69", "C 1.74 -3.67 1.70", "C 1.74 1.70 -3.67", "C 3.52 -1.87 -1.87", "C -1.83 -3.65 1.69", "C -1.83 1.69 -3.65", "C -3.63 -1.88 1.70", "C -3.63 1.70 -1.88", "C 1.73 -3.65 -1.87", "C 1.73 -1.87 -3.65", "C -3.62 -1.87 -1.87", "C -1.83 -3.65 -1.87", "C -1.83 -1.87 -3.65"], "highest_saddle": ["Ga 0.00 0.00 0.00", "C -1.17 0.52 1.17", "C 0.40 1.69 -0.40", "C -0.55 -1.27 -1.25", "C 1.25 -1.27 0.55", "C -0.08 -0.17 1.88", "C -1.88 -0.17 0.08", "C 1.27 0.70 -1.27", "C 2.12 -0.28 -0.30", "C 0.30 -0.28 -2.12", "C 0.28 -2.15 -0.28", "C 1.13 2.44 0.65", "C -0.65 2.44 -1.13", "C 1.02 0.65 2.51", "C -2.51 0.65 -1.02", "C 1.95 1.51 1.55", "C -1.55 1.51 -1.95", "C -1.71 1.66 1.71", "C -2.58 -1.22 0.76", "C -0.76 -1.22 2.58", "C 2.89 0.63 0.67", "C -0.67 0.63 -2.89", "C -1.61 -2.07 1.61", "C -0.68 -2.94 0.68", "C 2.00 -2.05 1.57", "C -1.57 -2.05 -2.00", "C 2.09 1.56 -2.09", "C 1.16 -1.17 -2.95", "C 2.95 -1.17 -1.16", "C 1.14 -3.01 -1.14", "C 2.02 -2.06 -2.02", "C -2.51 2.46 0.71", "C -0.71 2.46 2.51", "C 0.20 3.30 1.57", "C -1.57 3.30 -0.20", "C -2.57 0.65 2.57", "C 0.17 1.56 3.40", "C -3.40 1.56 -0.17", "C -3.45 -0.27 1.65", "C -1.65 -0.27 3.45", "C 1.95 -0.26 3.36", "C -3.36 -0.26 -1.95", "C 0.21 3.33 -2.02", "C 2.02 3.33 -0.21", "C 2.86 -1.14 2.46", "C -2.46 -1.14 -2.86", "C 2.92 2.43 -1.12", "C 1.12 2.43 -2.92", "C 1.08 -2.93 2.46", "C -2.46 -2.93 -1.08", "C 0.19 -2.07 3.39", "C -3.39 -2.07 -0.19", "C 3.78 1.53 -0.22", "C 0.22 1.53 -3.78", "C 3.77 -0.26 1.57", "C -1.57 -0.26 -3.77", "C 0.20 -3.82 1.57", "C -1.57 -3.82 -0.20", "C 2.90 -2.95 0.67", "C -0.67 -2.95 -2.90", "C 2.94 0.64 -2.94", "C -0.69 4.20 0.69", "C 0.22 -2.05 -3.79", "C 3.79 -2.05 -0.22", "C 3.81 -0.26 -2.03", "C 2.03 -0.26 -3.81", "C 2.01 -3.85 -0.22", "C 0.22 -3.85 -2.01", "C -4.29 0.64 0.72", "C -0.72 0.64 4.29", "C 2.86 2.40 2.46", "C -2.46 2.40 -2.86", "C 1.11 4.21 -1.11"]}, "warnings_in_any_run_including_those_set_aside": {"cutoff_below_recommended": "The cutoff of 420 eV is below the recommended 500 eV.", "neb_end_point": "The first end point is at least 0.188 eV higher than another geometry on the same side of the energy maximum, so the barrier from this end point is underestimated.", "barrier_in_doubt": "The path is highest at an end point, so it has no barrier, to the accuracy of force_tolerance.", "lost_moment": "An atom or the cell lost its initial magnetic moment.", "changed_spin": "The magnetic moment of an atom or the cell changed by 0.1 Bohr magnetons between two SCF runs.", "neb_electronic_states": "The barrier may be based on energies from two different electronic states.", "gap_may_close": "At image 2: The band gap may be spurious or overestimated because this calculation uses exact exchange with too few k-points."}, "run_times": ["a first look at one charge, with several r²SCAN relaxations side by side, in our DFT code (129 atoms): 77 s on 16 vCPUs (AMD EPYC).", "a stretch of the search, which is many r²SCAN relaxations and elastic bands, in our DFT code, 7 runs (129 to 433 atoms): 581 to 7,141 s each on 16 vCPUs (AMD EPYC, Intel Xeon).", "r²SCAN single point, in our DFT code, 6 runs (129 atoms): 8 to 18 s each on 16 vCPUs (AMD EPYC, Intel Xeon).", "r²SCAN single point, at the higher cutoff and on the finer mesh, in our DFT code, 4 runs (433 atoms): 67 to 72 s each on 16 vCPUs (AMD EPYC).", "relaxations in r²SCAN and then in HSE06, in our DFT code (129 atoms): 70 s on 16 vCPUs (AMD EPYC).", "elastic bands in r²SCAN and then in HSE06, with their ends' relaxations, in our DFT code, 3 runs (129 atoms): 321 to 470 s each on 16 vCPUs (AMD EPYC).", "HSE06 single point, in our DFT code (129 atoms): 44 s on 16 vCPUs (AMD EPYC).", "r²SCAN single points that test a closed shell against spin-polarised states, in our DFT code (433 atoms): 351 s on 16 vCPUs (AMD EPYC).", "r²SCAN and HSE06 single points that test a closed shell against spin-polarised states, in our DFT code, 2 runs (129 atoms): 225 to 282 s each on 16 vCPUs (AMD EPYC)."]}